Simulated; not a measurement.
{"material": "amorphous SiO₂/largely crystalline HfO₂ with an oxide layer of 75% Ta and 25% Ga", "family": "dipole layers between amorphous silica and largely crystalline hafnia", "design": {"dopant": "Ga", "codopant": "Ta", "share": 75}, "added_cations_1e14_per_cm2": {"Ga": 1.81, "Ta": 5.44}, "method": "Learned potentials made this structure. NEP89 quenched the two films, and PET-MAD relaxed them, and then, with every mass set to 25 u, melted the middle of the stack at 5000 K, held it at 3200 K for 4.5 ps, cooled it to 1400 K in 9 ps and then to 100 K, and relaxed it. r²SCAN at 500 eV (PAW, Γ point, dipole correction) then relaxed it for up to 12 steps, towards 0.12 eV/Å. Atoms tagged 0 stayed where the potentials put them, and those tagged 2 moved as one body. The undoped stacks' and crystalline oxides' values were calculated beforehand in the DFT code, with the same PAW files. A threshold shift is the vacuum step of a blank, which is the same stack with a layer of HfO₂, less this stack's.", "check_against_measurements": "This method missed its check: for six elements, differences between mean shifts were 0.32 V off, where 0.25 was allowed and predicting no change gives 0.44. That supports a large change's direction, and not its size. The other quantities are unchecked. No measured shift was compared for Ga.", "limits": "There is no silicon channel, gate metal or fixed charge, and the layer was put at the interface by hand. The potentials have no explicit long-range electrostatics. PET-MAD's energies favour large dipoles more than r²SCAN's do, so it probably exaggerates differences between layers. The slab's free faces can set its gap. The melt's height is fixed by an assumed volume for each oxide, which the added thickness mostly repeats.", "note": "This is one small glass. Its step scatters from glass to glass by 0.6 to 1.2 V, depending on the layer, so only the mean of many is a prediction. A state's shares are as the DFT code divides it among the atoms, and another division would give other shares.", "zero_of_the_shifts": "The blank only adds HfO₂ to HfO₂, which should shift nothing, yet its vacuum step lies 0.26 ± 0.05 V from that of the stack with no layer, for an unknown cause. So the zero of these shifts is unsure by about that much, and those from the blank were mostly more negative than the measured ones. This layer's mean shift is negative from the blank and positive from the stack with no layer, so the calculation doesn't show which way it moves a threshold.", "threshold_shift_of_all_cells_V": {"mean": -0.124, "standard_error": 0.075, "cells": 127, "mean_from_the_stack_with_no_layer": 0.145}, "r2SCAN": {"vacuum_step_hafnia_less_silica_eV": 0.072, "slab_gap_eV": 3.858, "highest_filled_state_shares": {"O": 0.95, "Si": 0.0, "Hf": 0.05, "Ta": 0.0, "Ga": 0.0}, "lowest_empty_state_shares": {"O": 0.48, "Si": 0.11, "Hf": 0.05, "Ta": 0.35, "Ga": 0.01}, "threshold_shift_V": -1.69, "largest_force_left_eV_per_angstrom": 0.076, "dopants": {"Ga": {"effective_coordination_number": 3.8, "oxygen_bond_angstrom": 1.837, "share_of_its_oxygens_on_Si": 0.25, "share_of_its_oxygens_on_Hf": 0.62}, "Ta": {"effective_coordination_number": 5.03, "oxygen_bond_angstrom": 1.935, "share_of_its_oxygens_on_Si": 0.33, "share_of_its_oxygens_on_Hf": 0.44}}, "Si_O_Si_bridges": 42, "oxygens_on_one_Si": 11, "O_O_bonds": 0}, "structure_from_the_learned_potentials": {"cell_angstrom": [10.5, 10.5, 30.0], "elements": "O O O O Si O Si O O O O O Si O O Si Si Si O Si Si O O O Si O Si O O Si O O O Si O O O O O Si Si O O Si O O O O O Si Si O O O O O O Si Si O Si O O O Si Si O O Si O O Si O O Hf Hf O O O O O O O O O Hf Hf O Hf O Hf Hf Hf Hf O O Hf O Hf O O O O O O O O Hf Hf O Hf Hf Hf O O O Hf O O O O O O Hf O Hf O O O O O O Hf Hf O O O Hf O O O O Hf Hf Ta O O Ga Ga Ta O O Ta O O O O O O Ta O O O O Ta O O O O Ta", "tags": "10110000110111101011100100001110110111110001000101110100000011100101001011211212112221121211122221221211121222221122222121121111121221211112221211111111111111111111111111", "positions_angstrom": [[3.104, 7.209, 10.911], [8.443, 6.073, 8.037], [5.656, 3.37, 11.662], [4.326, 9.529, 10.995], [9.724, 2.888, 8.518], [2.887, 0.908, 8.223], [4.263, 3.494, 7.191], [10.034, 6.24, 6.027], [1.035, 9.154, 10.15], [8.924, 9.296, 16.874], [4.219, 4.968, 6.524], [9.35, 6.548, 10.533], [3.618, 1.782, 9.397], [5.04, 5.56, 10.352], [9.998, 8.625, 12.09], [7.697, 0.242, 6.048], [10.029, 1.892, 11.235], [8.454, 5.959, 6.404], [5.955, 0.799, 12.142], [2.054, 3.565, 11.166], [2.939, 4.182, 14.166], [3.634, 6.554, 8.386], [2.22, 6.694, 6.221], [9.98, 2.507, 14.374], [1.938, 1.7, 7.136], [7.77, 4.581, 5.814], [6.352, 8.117, 6.308], [4.83, 7.526, 6.163], [7.513, 4.728, 10.197], [5.549, 0.063, 10.794], [7.436, 7.914, 11.952], [3.028, 2.708, 6.435], [8.921, 8.821, 9.49], [8.805, 5.414, 9.488], [8.655, 2.882, 7.331], [9.415, 1.819, 9.715], [2.758, 5.813, 14.351], [2.062, 3.405, 15.232], [2.752, 2.145, 10.707], [8.659, 1.868, 13.791], [7.491, 9.409, 8.691], [9.236, 10.458, 5.605], [0.541, 7.594, 8.122], [0.808, 9.534, 11.713], [6.641, 9.567, 5.576], [3.904, 3.24, 8.783], [10.012, 4.357, 9.153], [6.78, 9.828, 10.049], [6.643, 8.289, 7.891], [3.538, 5.997, 9.931], [6.206, 4.825, 11.208], [2.172, 9.091, 12.468], [7.672, 0.173, 7.682], [0.393, 0.588, 11.742], [0.144, 10.117, 7.889], [0.609, 8.67, 5.721], [5.844, 3.1, 7.02], [0.024, 8.908, 8.97], [0.727, 7.261, 6.522], [7.322, 1.73, 5.496], [8.83, 7.891, 11.267], [0.486, 3.191, 11.277], [2.415, 4.83, 10.193], [1.306, 0.767, 5.964], [0.179, 10.134, 6.259], [3.559, 8.42, 11.864], [0.671, 2.4, 7.937], [6.554, 5.611, 12.585], [3.73, 6.478, 6.788], [7.495, 7.1, 5.762], [5.028, 1.11, 9.69], [7.357, 3.101, 6.402], [8.08, 3.259, 19.414], [2.639, 9.764, 17.553], [7.404, 7.168, 24.076], [1.323, 3.502, 20.312], [4.928, 8.888, 20.877], [8.551, 1.919, 24.504], [7.802, 1.327, 16.538], [8.878, 3.67, 22.691], [5.232, 1.951, 20.815], [10.088, 8.9, 20.877], [3.301, 5.415, 24.501], [0.904, 3.666, 22.498], [0.864, 8.918, 24.456], [0.841, 0.199, 20.42], [8.811, 8.868, 19.039], [8.553, 8.917, 24.504], [6.216, 3.838, 20.133], [6.152, 3.671, 22.491], [3.492, 8.907, 19.188], [4.007, 1.863, 18.709], [0.864, 7.162, 20.379], [7.404, 3.669, 24.077], [3.307, 8.922, 24.5], [6.111, 8.92, 24.445], [4.743, 8.921, 22.971], [4.382, 1.0, 14.153], [9.995, 8.919, 22.982], [3.306, 1.919, 24.5], [4.745, 7.316, 18.898], [3.623, 3.669, 22.683], [7.443, 8.809, 20.6], [4.507, 3.699, 14.18], [3.228, 3.735, 19.09], [3.627, 7.169, 22.691], [7.211, 7.62, 18.373], [4.743, 1.921, 22.97], [7.406, 0.167, 24.077], [0.862, 1.92, 24.459], [9.994, 1.92, 22.983], [2.156, 3.667, 24.081], [6.199, 0.019, 20.426], [0.265, 1.269, 16.878], [8.876, 7.172, 22.686], [6.106, 5.42, 24.448], [2.156, 7.169, 24.081], [6.153, 7.167, 22.489], [0.905, 7.172, 22.497], [4.874, 5.466, 20.783], [3.626, 0.172, 22.684], [3.34, 5.862, 17.104], [5.887, 2.506, 18.497], [2.161, 0.168, 24.082], [9.858, 7.077, 18.973], [6.279, 7.178, 20.327], [0.287, 3.965, 18.764], [10.414, 1.95, 20.876], [0.11, 9.904, 18.717], [0.859, 5.423, 24.449], [2.286, 1.536, 19.893], [8.549, 5.422, 24.5], [4.74, 5.418, 22.973], [0.716, 9.871, 16.795], [6.11, 1.922, 24.444], [2.221, 5.455, 20.511], [10.236, 5.41, 20.892], [9.158, 5.05, 19.089], [7.796, 0.332, 19.213], [8.879, 0.169, 22.691], [0.905, 0.168, 22.501], [6.154, 0.168, 22.491], [6.529, 6.15, 17.183], [9.99, 5.422, 22.976], [2.667, 7.031, 15.795], [7.172, 2.563, 14.096], [5.506, 4.993, 18.449], [0.909, 2.046, 15.407], [7.65, 1.906, 18.214], [3.806, 0.067, 15.69], [3.713, 8.51, 15.479], [1.897, 0.245, 15.18], [3.56, 5.66, 19.08], [4.631, 7.913, 12.991], [8.735, 2.005, 12.166], [5.725, 10.1, 16.107], [5.941, 6.332, 15.234], [7.296, 8.465, 14.582], [3.75, 1.566, 16.799], [5.524, 2.341, 13.29], [2.264, 7.217, 18.866], [7.474, 5.534, 20.322], [2.142, 9.076, 20.595], [8.444, 0.305, 14.196], [7.598, 10.107, 15.762], [1.044, 7.846, 16.041], [4.803, 10.491, 18.968], [8.17, 5.218, 17.309], [2.534, 3.924, 12.63], [6.287, 7.239, 13.619]]}, "structure_after_r2SCAN": {"cell_angstrom": [10.5, 10.5, 30.0], "elements": "O O O O Si O Si O O O O O Si O O Si Si Si O Si Si O O O Si O Si O O Si O O O Si O O O O O Si Si O O Si O O O O O Si Si O O O O O O Si Si O Si O O O Si Si O O Si O O Si O O Hf Hf O O O O O O O O O Hf Hf O Hf O Hf Hf Hf Hf O O Hf O Hf O O O O O O O O Hf Hf O Hf Hf Hf O O O Hf O O O O O O Hf O Hf O O O O O O Hf Hf O O O Hf O O O O Hf Hf Ta O O Ga Ga Ta O O Ta O O O O O O Ta O O O O Ta O O O O Ta", "tags": "10110000110111101011100100001110110111110001000101110100000011100101001011211212112221121211122221221211121222221122222121121111121221211112221211111111111111111111111111", "positions_angstrom": [[3.106, 7.229, 10.888], [8.443, 6.073, 8.037], [5.699, 3.367, 11.664], [4.327, 9.549, 10.982], [9.724, 2.888, 8.518], [2.887, 0.908, 8.223], [4.263, 3.494, 7.191], [10.034, 6.24, 6.027], [1.032, 9.164, 10.144], [8.922, 9.298, 16.876], [4.219, 4.968, 6.524], [9.379, 6.558, 10.518], [3.624, 1.781, 9.397], [5.043, 5.555, 10.358], [10.016, 8.617, 12.085], [7.697, 0.242, 6.048], [10.046, 1.904, 11.245], [8.454, 5.959, 6.404], [5.982, 0.802, 12.146], [2.075, 3.569, 11.176], [2.997, 4.191, 14.164], [3.634, 6.554, 8.386], [2.22, 6.694, 6.221], [10.042, 2.537, 14.351], [1.938, 1.7, 7.136], [7.77, 4.581, 5.814], [6.352, 8.117, 6.308], [4.83, 7.526, 6.163], [7.517, 4.748, 10.199], [5.56, 0.076, 10.8], [7.438, 7.917, 11.908], [3.028, 2.708, 6.435], [8.923, 8.821, 9.472], [8.811, 5.417, 9.492], [8.655, 2.882, 7.331], [9.429, 1.829, 9.723], [2.792, 5.813, 14.345], [2.115, 3.395, 15.207], [2.75, 2.144, 10.696], [8.71, 1.883, 13.809], [7.491, 9.409, 8.691], [9.236, 10.458, 5.605], [0.541, 7.594, 8.122], [0.818, 9.54, 11.711], [6.641, 9.567, 5.576], [3.904, 3.24, 8.783], [10.012, 4.357, 9.153], [6.787, 9.837, 10.044], [6.643, 8.289, 7.891], [3.546, 6.0, 9.936], [6.216, 4.832, 11.223], [2.183, 9.097, 12.453], [7.672, 0.173, 7.682], [0.403, 0.591, 11.733], [0.144, 10.117, 7.889], [0.609, 8.67, 5.721], [5.844, 3.1, 7.02], [0.024, 8.908, 8.97], [0.727, 7.261, 6.522], [7.322, 1.73, 5.496], [8.845, 7.885, 11.27], [0.505, 3.203, 11.296], [2.422, 4.835, 10.196], [1.306, 0.767, 5.964], [0.179, 10.134, 6.259], [3.568, 8.432, 11.849], [0.671, 2.4, 7.937], [6.574, 5.631, 12.584], [3.73, 6.478, 6.788], [7.495, 7.1, 5.762], [5.034, 1.116, 9.687], [7.357, 3.101, 6.402], [8.058, 3.317, 19.428], [2.671, 9.727, 17.512], [7.371, 7.225, 24.098], [1.277, 3.565, 20.33], [4.907, 8.939, 20.893], [8.519, 1.975, 24.526], [7.808, 1.347, 16.566], [8.845, 3.726, 22.713], [5.2, 2.008, 20.831], [10.064, 8.963, 20.886], [3.269, 5.471, 24.524], [0.871, 3.722, 22.521], [0.832, 8.974, 24.479], [0.814, 0.259, 20.438], [8.794, 8.913, 19.07], [8.52, 8.973, 24.527], [6.206, 3.887, 20.172], [6.12, 3.727, 22.514], [3.492, 8.946, 19.218], [3.977, 1.924, 18.725], [0.85, 7.211, 20.409], [7.371, 3.725, 24.1], [3.275, 8.978, 24.523], [6.079, 8.976, 24.468], [4.711, 8.977, 22.993], [4.444, 1.019, 14.186], [9.963, 8.975, 23.004], [3.274, 1.975, 24.522], [4.747, 7.365, 18.925], [3.59, 3.725, 22.706], [7.424, 8.866, 20.629], [4.569, 3.725, 14.185], [3.173, 3.794, 19.066], [3.595, 7.226, 22.713], [7.205, 7.662, 18.408], [4.71, 1.977, 22.993], [7.374, 0.224, 24.1], [0.83, 1.976, 24.481], [9.962, 1.976, 23.005], [2.124, 3.724, 24.103], [6.171, 0.075, 20.45], [0.279, 1.247, 16.819], [8.843, 7.228, 22.708], [6.074, 5.476, 24.47], [2.124, 7.225, 24.104], [6.121, 7.224, 22.512], [0.873, 7.228, 22.52], [4.842, 5.516, 20.806], [3.594, 0.228, 22.706], [3.385, 5.95, 17.12], [5.863, 2.557, 18.519], [2.129, 0.224, 24.105], [9.85, 7.13, 19.003], [6.271, 7.231, 20.366], [0.259, 4.027, 18.772], [10.384, 2.008, 20.888], [0.115, 9.941, 18.713], [0.826, 5.479, 24.472], [2.257, 1.584, 19.902], [8.517, 5.478, 24.523], [4.708, 5.474, 22.995], [0.727, 9.854, 16.804], [6.078, 1.978, 24.467], [2.208, 5.497, 20.565], [10.22, 5.444, 20.901], [9.129, 5.112, 19.108], [7.766, 0.382, 19.228], [8.847, 0.225, 22.714], [0.873, 0.224, 22.524], [6.122, 0.224, 22.514], [6.478, 6.206, 17.22], [9.958, 5.478, 22.999], [2.693, 7.052, 15.778], [7.224, 2.574, 14.122], [5.498, 5.034, 18.498], [0.977, 2.017, 15.367], [7.618, 1.957, 18.235], [3.829, 0.06, 15.717], [3.753, 8.519, 15.432], [1.939, 0.241, 15.144], [3.549, 5.701, 19.134], [4.633, 7.913, 12.962], [8.758, 2.014, 12.178], [5.752, 10.1, 16.143], [5.951, 6.37, 15.232], [7.297, 8.526, 14.525], [3.733, 1.56, 16.823], [5.573, 2.347, 13.315], [2.26, 7.245, 18.917], [7.454, 5.582, 20.367], [2.119, 9.137, 20.594], [8.522, 0.324, 14.224], [7.626, 10.141, 15.778], [1.064, 7.854, 16.011], [4.761, 10.554, 19.008], [8.118, 5.289, 17.334], [2.61, 3.913, 12.62], [6.289, 7.263, 13.624]]}, "run_times": ["melt and quench of 2 cells with the learned potential PET-MAD, 64 runs (170 atoms): 2,412 to 5,219 s each on 4 vCPUs (AMD EPYC, Intel Xeon).", "r²SCAN relaxation, 128 runs (170 atoms): 120 to 754 s each on 16 vCPUs (AMD EPYC, Intel Xeon).", "HSE06 single point, 4 runs (170 atoms): 473 to 785 s each on 16 vCPUs (AMD EPYC, Intel Xeon)."]}